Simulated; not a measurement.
{"title": "Next cycle's ligand exchange, on α-cristobalite SiO₂(101) with 4.9 single silanols per nm²: first TaCl₅ binds at O–H and loses Cl as HCl; then H₂O replaces the grafted group's Cl with OH, releasing HCl (four times); and in this step GaMe₃ binds at the grafted group's O–H and loses Me as CH₄", "sort": "next cycle's ligand exchange", "process": "Steps of this sort occur in a precursor's half-cycle of atomic layer deposition. These molecules and this surface are one of many combinations that were calculated for comparison, and need not be a working process.", "equation": "Ta–O–H* + GaMe₃ → Ta–O–GaMe₂* + CH₄", "notation": "A star marks what is bound to the surface. The atoms before a grafted atom count the surface's hydrogens that its ligands have taken, and it may be bonded to more. Me is methyl.", "surface": "α-cristobalite SiO₂(101) with 4.9 single silanols per nm², carrying the product of O–H* + TaCl₅ → O–TaCl₄* + HCl, and then of O–TaCl₄* + H₂O → O–TaCl₃(OH)* + HCl, and then of O–TaCl₃(OH)* + H₂O → O–TaCl₂(OH)₂* + HCl, and then of O–TaCl₂(OH)₂* + H₂O → O–TaCl(OH)₃* + HCl, and then of O–TaCl(OH)₃* + H₂O → O–Ta(OH)₄* + HCl. Its Ta atom is bonded to one O and one OH of the face's own", "molecules": ["TaCl₅, tantalum pentachloride", "H₂O, water", "GaMe₃, trimethylgallium (TMGa)", "CH₄, methane"], "series": [{"series": "on α-cristobalite SiO₂(101) with 4.9 single silanols per nm²: first TaCl₅ binds at O–H and loses Cl as HCl; then H₂O replaces the grafted group's Cl with OH, releasing HCl (four times); and in this step MMe₃ binds at the grafted group's O–H and loses Me as CH₄", "what_changes": "the central atom M", "here": "Ga"}, {"series": "on α-cristobalite SiO₂(101) with 4.9 single silanols per nm², at a grafted M–OH: GaMe₃ binds at O–H and loses Me as CH₄", "what_changes": "the hydroxide or amide that is grafted beneath", "here": "Ta(OH)₄"}], "method": {"slab": "The slab was cut from the bulk crystal, with two sheets of tetrahedra. Its lowest layers are held at the bulk's places, and their cut bonds are capped with H. Its top was annealed with the learned potential PET-MAD-S 1.6, and r²SCAN+rVV10 then chose among several forms. The cell has r²SCAN+rVV10's own lattice constants. For this record DFT relaxed all but the 40 held atoms of the slab's 120 (TaSi₃₂H₁₉O₆₈), in a periodic cell of 12.86 by 12.86 Å at 99° (1.63 nm²) that is 27.5 Å high. Any DFT that went into making the slab beforehand, as for its lattice constants, was done in our DFT code, another plane-wave PAW code.", "dft": "Plane-wave PAW DFT in VASP 6.6.1, with a cutoff of 500 eV, the Γ point alone, Gaussian smearing of 0.01 eV and a dipole correction. Each gas is one molecule in a box, at the same cutoff. The PAW datasets are VASP's C_GW_new, Ga_d, H_GW, O_GW_new, Si and Ta_sv_GW, whose projectors are applied in real space on slabs. Structures were converged on r²SCAN+rVV10's own forces, to 0.03 eV/Å unless a doubt says otherwise, by our optimiser, in which a learned potential only chooses the next point. Each energy is then a single point from a fresh start, with its total moment held at a whole number. Where a closed shell on a slab had orbitals that polarise easily, or a narrow gap, a start with opposed moments was tried too, and a triplet if that won, if the gap was narrow or, in r²SCAN+rVV10, if one atom had filled and empty levels close together. A molecule with a small gap was tried at other total moments. Other methods began from r²SCAN+rVV10's moments, and on a slab kept an open shell's total. The lowest state is given, and that search can miss a lower one. The values in HSE06-D3(BJ), rev-vdW-DF2 and RPBE are such single points on r²SCAN+rVV10's structures, and not those methods' own minima or saddles. RPBE has no dispersion term, so can put a state that dispersion binds, as it does a large adsorbed molecule, far too high. Short launches in RPBE start each run, seed its spins, and print the charges of r²SCAN+rVV10's orbitals, which they then hold still. Their energies and forces, of which VASP can warn, aren't used.", "search": "Paths were searched with the potential PET-MAD (PET-MAD-S 1.6, learned from r²SCAN without spin), with D3(BJ) added. From 8 choices of reacting atoms it relaxed 224 poses with the bonds half made, tried to climb from 32 of them to saddles, and drove the bonds from 20 other starts, and found 52 paths, repeats included. The choices were of these sorts: at an OH bonded to one Ta, with that group's own hydrogen; at an OH bonded to one Ta, with the proton of a neighbour, an OH bonded to one Ta. A second learned potential made 175 further searches for saddles and relaxed 200 poses of the adsorbed gas. The path that is given began as the second potential's proposal. 10 of the lowest paths were then tried in DFT. The record gives one that runs downhill from the gas if there is one, and otherwise the lowest, preferring those without side reactions. Each saddle has a negative curvature in DFT, and was followed down on both sides. A lower path, or another reaction altogether, may exist. Any barrier between the gas and the path's start wasn't searched for in DFT.", "zero_point_terms": "They are harmonic, from the vibrations of 18 atoms at and around the reacting bonds, with all the others held. Each is for r²SCAN+rVV10's own states, and needn't suit a method whose value is between others. DFT's are from central differences of 0.03 Å, which soften the turning of an X–H, so that a free H₂'s or HF's reads up to about 200i cm⁻¹. "}, "known_errors": ["This sort of step missed our check against measurements. Against 4 measured apparent activation energies, of silanes with silica's OH and of water with Al–CH₃, with zero-point terms added, r²SCAN+rVV10 was off by 0.27 eV on average (31% of their mean size), and too low in 2. On the same structures the error was 0.26 eV (30%) in HSE06-D3(BJ), 0.28 eV (33%) in rev-vdW-DF2, 0.48 eV (56%) in RPBE. Of 5 differences over 0.3 eV between those cases, r²SCAN+rVV10 had the right sign in 3, and was off by 0.45 eV (55%) on average. One reference was measured in supercritical CO₂, and one is our slope through two measured rates. No barrier of a metal precursor, or on a nitride, was checked. As a rough test of energies, one molecule's ligand exchanges in r²SCAN+rVV10 released this share of a whole cycle's measured heat, which includes the film's condensation: 72% for Al₂O₃. These checks, and any counts of repeated searches, are from calculations in our DFT code, another code. On our DFT code's structures for 81 cases, VASP's barriers and energies differed from that code's by a mean 0.016 eV in r²SCAN+rVV10 (1.4% of their mean size), by 0.009 eV or less in HSE06-D3(BJ) and RPBE (under 1%), and by 0.031 eV in rev-vdW-DF2 (3%). In the 38 quickest of 64 cases that were repeated whole, r²SCAN+rVV10's values differed by a median 0.013 eV (1%). But three of those searches ended with another path or site, and had values up to fourfold, or 1.5 eV, apart.", "In 97 random steps of this kind, searched with one potential, a second search with twice the tries found a path more than 0.1 eV lower, or one with no barrier, in 16, where barriers averaged 0.9 eV. Three slower ones hadn't ended, and neither search can find a mechanism that wasn't among its routes.", "In our DFT code, a finer k-mesh moved barriers and reaction energies by under 0.01 eV on average (under 1%), and by 0.17 eV at most.", "Energies are electronic ones, extrapolated to no smearing, with no zero-point, thermal or entropy terms and no spin–orbit coupling. They hold for this slab and coverage, and the slab's size wasn't varied for this case."], "doubts": ["Some of these results are doubtful; see the notes after them."], "reacting_bonds": {"site_and_mechanism": "at an OH bonded to one Ta, with that group's own hydrogen", "bonds_to_form": ["H113–C126", "Ga121–O111"], "bonds_to_break": ["O111–H113", "Ga121–C126"]}, "outcome": "One saddle was found on the path.", "values": [{"quantity": "barrier", "definition": "The energy of the saddle less that of the adsorbed complex. The path itself starts 0.26 eV above the latter, and no barrier between those two was calculated.", "eV": {"r²SCAN+rVV10": 0.73, "HSE06-D3(BJ)": 0.77, "rev-vdW-DF2": 0.68, "RPBE": 0.74}, "agreement": "The slab's 3 methods with dispersion span 0.09 eV, or 12% of r²SCAN+rVV10's value.", "zero_point_term_to_add_eV": {"r²SCAN+rVV10": -0.1}}, {"quantity": "saddle's energy from the gas", "definition": "The energy of the saddle less that of the reactants apart. It's negative where the saddle lies below the gas's level.", "eV": {"r²SCAN+rVV10": -0.32, "HSE06-D3(BJ)": -0.21, "rev-vdW-DF2": -0.18, "RPBE": 0.73}, "agreement": "The slab's 3 methods with dispersion agree on the sign, and span 0.14 eV, or 44% of r²SCAN+rVV10's value. RPBE, without dispersion, has the opposite sign to r²SCAN+rVV10.", "zero_point_term_to_add_eV": {"r²SCAN+rVV10": -0.04}}, {"quantity": "reverse barrier", "definition": "The energy of the saddle less that of the path's end.", "eV": {"r²SCAN+rVV10": 1.66, "HSE06-D3(BJ)": 1.68, "rev-vdW-DF2": 1.61, "RPBE": 1.64}, "agreement": "The slab's 3 methods with dispersion span 0.07 eV, or 4% of r²SCAN+rVV10's value.", "zero_point_term_to_add_eV": {"r²SCAN+rVV10": -0.11}}, {"quantity": "adsorption energy", "definition": "The energy of the adsorbed complex less that of the reactants apart. It's negative where the gas binds, before it reacts. Only places near the reacting sites were searched.", "eV": {"r²SCAN+rVV10": -1.05, "HSE06-D3(BJ)": -0.98, "rev-vdW-DF2": -0.86, "RPBE": -0.01}, "agreement": "The slab's 3 methods with dispersion agree on the sign, and span 0.19 eV, or 18% of r²SCAN+rVV10's value.", "zero_point_term_to_add_eV": {"r²SCAN+rVV10": 0.05}}, {"quantity": "reaction energy", "definition": "The energy of the products apart less that of the reactants apart. It's negative where the step releases energy. The surface after was relaxed from this path's end, and may not be in its lowest form.", "eV": {"r²SCAN+rVV10": -1.78, "HSE06-D3(BJ)": -1.68, "rev-vdW-DF2": -1.6, "RPBE": -1.02}, "agreement": "The slab's 3 methods with dispersion agree on the sign, and span 0.18 eV, or 10% of r²SCAN+rVV10's value. RPBE, without dispersion, has the same sign as r²SCAN+rVV10.", "zero_point_term_to_add_eV": {"r²SCAN+rVV10": 0.04}}, {"quantity": "reaction energy to the lowest product found", "definition": "The same equation's energy, to the lowest product of a separate search over sites and conformers, which a learned potential proposed and DFT relaxed. No path to that product was calculated. This case's series take this value. Its route or site, before it relaxed: at an OH on Ta, relaxed from the form that AlMe₃'s search found, with the protons on and beside the graft free to move. In it O103 is bonded to Si81 and Ta110; O111 is bonded to H113, Ga121 and Ta110; H113 is bonded to O111; O114 is bonded to H116 and Ta110; H116 is bonded to O114; O117 is bonded to H118 and Ta110; H118 is bonded to O117; O119 is bonded to H120, Ga121 and Ta110; H120 is bonded to O119; Ga121 is bonded to C130, C126, O119 and O111.", "eV": {"r²SCAN+rVV10": -2.43, "HSE06-D3(BJ)": -2.31, "rev-vdW-DF2": -2.24, "RPBE": -1.59}, "agreement": "The slab's 3 methods with dispersion agree on the sign, and span 0.19 eV, or 8% of r²SCAN+rVV10's value. RPBE, without dispersion, has the same sign as r²SCAN+rVV10."}, {"quantity": "reaction energy before anything leaves", "definition": "The energy of the path's end less that of the reactants apart.", "eV": {"r²SCAN+rVV10": -1.99, "HSE06-D3(BJ)": -1.89, "rev-vdW-DF2": -1.79, "RPBE": -0.91}, "agreement": "The slab's 3 methods with dispersion agree on the sign, and span 0.20 eV, or 10% of r²SCAN+rVV10's value. RPBE, without dispersion, has the same sign as r²SCAN+rVV10.", "zero_point_term_to_add_eV": {"r²SCAN+rVV10": 0.07}}, {"quantity": "desorption energy of what leaves", "definition": "The energy of the products apart less that of the path's end. It includes the surface's relaxation afterwards, and no barrier to it was searched for.", "eV": {"r²SCAN+rVV10": 0.21, "HSE06-D3(BJ)": 0.21, "rev-vdW-DF2": 0.19, "RPBE": -0.11}, "agreement": "The slab's 3 methods with dispersion agree on the sign, and span 0.02 eV, or 10% of r²SCAN+rVV10's value. RPBE, without dispersion, has the opposite sign to r²SCAN+rVV10.", "zero_point_term_to_add_eV": {"r²SCAN+rVV10": -0.03}}], "rate_constants": {"about": "log₁₀ of rates in s⁻¹ over one saddle at one site, by harmonic transition-state theory. Each takes its method's energies, and r²SCAN+rVV10's quantum vibrations of the atoms that the zero-point terms cover, with those under 50 cm⁻¹ raised to that. The spread is that of the methods with dispersion. It isn't the whole error, since tunnelling, other paths, anharmonic motion and the other atoms' entropy are left out. None is given where a barrier is too low for the theory, or from a molecule that the method binds by under 3kT. They haven't been checked against measurements, and aren't rates of growth or etching.", "tables": [{"of": "From the gas over the saddle. It's for a free site and an ideal gas at 1 Torr, and holds while adsorbed molecules mostly desorb again. None is given where they would mostly fill the site.", "rates": [{"celsius": 100, "log10_per_second": {"r²SCAN+rVV10": null, "HSE06-D3(BJ)": 3.0, "rev-vdW-DF2": 2.6, "RPBE": -9.7}}, {"celsius": 200, "log10_per_second": {"r²SCAN+rVV10": 3.5, "HSE06-D3(BJ)": 2.3, "rev-vdW-DF2": 2.0, "RPBE": -7.7}, "spread_in_decades": 1.5}, {"celsius": 300, "log10_per_second": {"r²SCAN+rVV10": 2.9, "HSE06-D3(BJ)": 1.9, "rev-vdW-DF2": 1.6, "RPBE": -6.4}, "spread_in_decades": 1.3}, {"celsius": 400, "log10_per_second": {"r²SCAN+rVV10": 2.5, "HSE06-D3(BJ)": 1.6, "rev-vdW-DF2": 1.4, "RPBE": -5.4}, "spread_in_decades": 1.1}]}, {"of": "From the adsorbed complex over the saddle. The molecule can desorb instead, so this doesn't rank gases by how readily they react.", "rates": [{"celsius": 100, "log10_per_second": {"r²SCAN+rVV10": 4.1, "HSE06-D3(BJ)": 3.5, "rev-vdW-DF2": 4.7, "RPBE": null}, "spread_in_decades": 1.2}, {"celsius": 200, "log10_per_second": {"r²SCAN+rVV10": 5.9, "HSE06-D3(BJ)": 5.5, "rev-vdW-DF2": 6.4, "RPBE": null}, "spread_in_decades": 0.9}, {"celsius": 300, "log10_per_second": {"r²SCAN+rVV10": 7.1, "HSE06-D3(BJ)": 6.7, "rev-vdW-DF2": 7.5, "RPBE": null}, "spread_in_decades": 0.8}, {"celsius": 400, "log10_per_second": {"r²SCAN+rVV10": 7.9, "HSE06-D3(BJ)": 7.6, "rev-vdW-DF2": 8.3, "RPBE": null}, "spread_in_decades": 0.7}]}, {"of": "Backwards from the path's end over the saddle. The molecule can desorb instead, so this doesn't rank gases by how readily they react.", "rates": [{"celsius": 100, "log10_per_second": {"r²SCAN+rVV10": -9.6, "HSE06-D3(BJ)": -9.9, "rev-vdW-DF2": -8.9, "RPBE": null}, "spread_in_decades": 1.0}, {"celsius": 200, "log10_per_second": {"r²SCAN+rVV10": -5.3, "HSE06-D3(BJ)": -5.5, "rev-vdW-DF2": -4.7, "RPBE": null}, "spread_in_decades": 0.8}, {"celsius": 300, "log10_per_second": {"r²SCAN+rVV10": -2.5, "HSE06-D3(BJ)": -2.6, "rev-vdW-DF2": -2.0, "RPBE": null}, "spread_in_decades": 0.6}, {"celsius": 400, "log10_per_second": {"r²SCAN+rVV10": null, "HSE06-D3(BJ)": -0.6, "rev-vdW-DF2": null, "RPBE": null}}]}]}, "notes": ["Where two minima follow each other on the path, the saddle between them wasn't located. They can differ in conformation or in bonding.", "In the search for the lowest product the protons around the graft could move. So its bridging O usually keeps an H, with a neighbouring group having lost one instead, and the graft can gain a further bond to the surface. The equation shows neither.", "HSE06-D3(BJ)'s exact exchange is on VASP's coarser grid (PRECFOCK = Fast). "], "states": {"about": "All of these are r²SCAN+rVV10's, unless a key names another method. An atom's number is its place in the cell, and a bonded neighbour is any atom within about 1.3 times the sum of the covalent radii, which at a saddle can be a mere contact. Energies count from the surface before the step, with any arriving gas far away. An imaginary wavenumber is from DFT's curvature along a direction that the optimiser's model gave, so its size is roughly a lower limit. Stiff vibrations are the harmonic ones above 1300 cm⁻¹, of the atoms around the reacting bonds alone. A slab's gap and edges are those of the whole thin slab at its k-points, surface states and underside included, so they aren't the material's own. Where a molecule has no bound empty level, its LUMO is a state of its box. The dipole is the whole cell's, and is positive where its positive end is on top. Bader's charges are from VASP's smooth valence density, in basins that critic2 found, and in tests lay up to 0.23 e from those of our DFT code (about 6% of Si's, and 10% of H's). ", "in_order": [{"state": "the surface before the step", "is": "a minimum", "lengths_Å": {"O111–H113": 0.96}, "stiff_vibrations_per_cm": [3113, 3799], "bonded_neighbours_Å": {"O111": "H113 0.96, Ta110 1.98", "H113": "O111 0.96"}, "bader_charges_e": {"O111": -1.26, "H113": 0.65}, "gap_eV": {"r²SCAN+rVV10": 5.74, "HSE06-D3(BJ)": 6.97}, "band_edges_from_the_vacuum_eV": {"r²SCAN+rVV10": {"highest_filled": -7.53, "lowest_empty": -1.79}, "HSE06-D3(BJ)": {"highest_filled": -8.42, "lowest_empty": -1.46}}, "dipole_e_Å": 0.16}, {"state": "the arriving gas", "is": "a molecule of GaC₃H₉", "lengths_Å": {"Ga121–C126": 1.96}, "bonded_neighbours_Å": {"Ga121": "C122 1.96, C130 1.96, C126 1.96", "C126": "H128 1.09, H129 1.09, H127 1.10, Ga121 1.96"}, "bader_charges_e": {"Ga121": 1.25, "C126": -0.36}, "homo_lumo_gap_eV": {"r²SCAN+rVV10": 5.4, "HSE06-D3(BJ)": 6.14}}, {"state": "the adsorbed complex", "is": "a minimum off the path, the lowest that was found with the gas whole, which may lie at another site", "energy_eV": -1.05, "lengths_Å": {"Ga121–C126": 2.02, "Ga121–O119": 2.1, "C126–H112": 2.01}, "bonded_neighbours_Å": {"H112": "O103 0.98", "O119": "H120 0.96, Ta110 2.05, Ga121 2.10", "Ga121": "C122 1.97, C130 1.99, C126 2.02, O119 2.10", "C126": "H127 1.10, H128 1.10, H129 1.10, Ga121 2.02"}, "bader_charges_e": {"H112": 0.67, "O119": -1.3, "Ga121": 1.35, "C126": -0.44, "sum over the atoms from the gas": -0.02}, "gap_eV": {"r²SCAN+rVV10": 4.06, "HSE06-D3(BJ)": 4.99}, "dipole_e_Å": -0.12, "other_bonds_since_the_reactants": "O119–Ga121 formed"}, {"state": "the path's start", "is": "a minimum", "energy_eV": -0.79, "lengths_Å": {"H113–C126": 2.39, "Ga121–O111": 3.56, "O111–H113": 0.96, "Ga121–C126": 1.99}, "other_bonds_since_the_reactants": "O104–Ga121 formed"}, {"state": "the saddle", "is": "a saddle", "energy_eV": -0.32, "lengths_Å": {"H113–C126": 1.43, "Ga121–O111": 3.04, "O111–H113": 1.2, "Ga121–C126": 2.2}, "angles_deg": {"O111–H113–C126": 169, "Ga121–C126–H113": 73, "H113–O111–Ga121": 39, "C126–Ga121–O111": 57}, "imaginary_wavenumber_per_cm": 916, "bonded_neighbours_Å": {"O111": "H107 1.00, H113 1.20, Ta110 2.03", "H113": "O111 1.20", "Ga121": "O104 1.96, C122 1.96, C130 1.97, C126 2.20", "C126": "H129 1.09, H128 1.10, H127 1.10, Ga121 2.20"}, "bader_charges_e": {"O111": -1.29, "H113": 0.5, "Ga121": 1.41, "C126": -0.41}, "gap_eV": {"r²SCAN+rVV10": 4.46, "HSE06-D3(BJ)": 5.35}, "dipole_e_Å": 0.12, "other_bonds_since_the_reactants": "O104–Ga121 and H107–O111 formed, and O104–H107 parted"}, {"state": "intermediate 1", "is": "a minimum", "energy_eV": -1.34, "lengths_Å": {"H113–C126": 1.1, "Ga121–O111": 3.47, "O111–H113": 2.33, "Ga121–C126": 3.07}, "bonded_neighbours_Å": {"O111": "H107 0.97, Ta110 1.93", "H113": "C126 1.10", "Ga121": "O104 1.88, C122 1.94, C130 1.94", "C126": "H129 1.09, H127 1.09, H128 1.09, H113 1.10"}, "bader_charges_e": {"O111": -1.28, "H113": 0.03, "Ga121": 1.39, "C126": -0.01}, "gap_eV": {"r²SCAN+rVV10": 5.66, "HSE06-D3(BJ)": 6.45}, "dipole_e_Å": 0.19, "other_bonds_since_the_reactants": "O104–Ga121 and H107–O111 formed, and O104–H107 parted"}, {"state": "the path's end", "is": "a minimum", "energy_eV": -1.99, "lengths_Å": {"H113–C126": 1.09, "Ga121–O111": 2.03, "O111–H113": 2.6, "Ga121–C126": 4.57}, "bonded_neighbours_Å": {"O111": "H107 0.97, Ga121 2.03, Ta110 2.06", "H113": "C126 1.09", "Ga121": "O104 1.90, O111 2.03, C122 1.95, C130 1.96", "C126": "H129 1.09, H128 1.09, H113 1.09, H127 1.09"}, "bader_charges_e": {"O111": -1.32, "H113": 0.01, "Ga121": 1.5, "C126": 0.05}, "gap_eV": {"r²SCAN+rVV10": 4.32, "HSE06-D3(BJ)": 5.25}, "dipole_e_Å": 0.12, "other_bonds_since_the_reactants": "O104–Ga121 and H107–O111 formed, and O104–H107 parted"}, {"state": "the surface after the step", "is": "a minimum", "lengths_Å": {"Ga121–O111": 2.03}, "bonded_neighbours_Å": {"O111": "H107 0.97, Ga121 2.03, Ta110 2.06", "Ga121": "O104 1.90, O111 2.03, C122 1.95, C130 1.96"}, "bader_charges_e": {"O111": -1.32, "Ga121": 1.5}, "gap_eV": {"r²SCAN+rVV10": 4.29, "HSE06-D3(BJ)": 5.21}, "band_edges_from_the_vacuum_eV": {"r²SCAN+rVV10": {"highest_filled": -6.24, "lowest_empty": -1.95}, "HSE06-D3(BJ)": {"highest_filled": -6.85, "lowest_empty": -1.64}}, "dipole_e_Å": 0.12, "other_bonds_since_the_reactants": "O104–Ga121 and H107–O111 formed, and O104–H107 parted"}, {"state": "the leaving gas", "is": "a molecule of CH₄", "lengths_Å": {"H113–C126": 1.09}, "bonded_neighbours_Å": {"H113": "C126 1.09", "C126": "H127 1.09, H128 1.09, H113 1.09, H129 1.09"}, "bader_charges_e": {"H113": 0.0, "C126": 0.0}, "homo_lumo_gap_eV": {"r²SCAN+rVV10": 9.68, "HSE06-D3(BJ)": 10.15}}]}, "structures": {"about": "Positions in Å of the reacting groups and the atoms that hold them, with the vacuum along +z. The slab is periodic in its plane, so two bonded atoms may be printed a cell apart. The minima and saddles are r²SCAN+rVV10's.", "the path's start": "O104 1.06 14.91 14.29; H107 1.63 14.11 14.64; Ta110 2.66 11.14 15.48; O111 2.46 13.14 15.34; H113 2.98 13.69 15.94; Ga121 0.75 16.19 16.03; C122 -0.99 15.42 16.61; H123 -0.97 14.32 16.55; H124 -1.87 15.77 16.08; H125 -1.14 15.67 17.67; C126 2.34 15.68 17.10; H127 2.24 14.72 17.60; H128 2.50 16.43 17.88; H129 3.26 15.69 16.49; C130 0.83 18.00 15.24; H131 0.36 18.72 15.91; H132 1.87 18.31 15.12; H133 0.36 18.10 14.26", "the saddle": "O104 0.97 14.84 14.21; H107 1.80 13.53 14.74; Ta110 2.67 11.12 15.53; O111 2.34 13.13 15.47; H113 2.39 14.09 16.17; Ga121 0.92 15.77 15.94; C122 -0.61 14.94 16.86; H123 -0.57 13.85 16.78; H124 -1.57 15.28 16.46; H125 -0.59 15.19 17.93; C126 2.72 15.17 17.05; H127 2.90 14.38 17.79; H128 2.35 15.99 17.68; H129 3.67 15.51 16.64; C130 1.22 17.68 15.58; H131 0.99 18.28 16.46; H132 2.26 17.87 15.30; H133 0.58 18.03 14.76", "the path's end": "O104 0.84 14.88 14.17; H107 2.75 13.39 14.32; Ta110 2.72 11.14 15.51; O111 2.72 13.18 15.27; H113 5.14 14.07 15.62; Ga121 1.57 14.73 15.91; C122 0.18 13.99 17.06; H123 -0.36 13.19 16.55; H124 -0.55 14.78 17.32; H125 0.58 13.60 18.00; C126 6.13 14.34 16.00; H127 6.86 13.58 15.75; H128 6.09 14.46 17.09; H129 6.43 15.29 15.55; C130 2.87 16.16 16.23; H131 3.41 16.02 17.17; H132 3.60 16.20 15.42; H133 2.37 17.13 16.27"}, "notes_on_the_results": {"doubts": ["By intermediate 1, O104–H107 parted too. The equation doesn't show that, and the energies include it."]}, "run_times": ["search for the lowest product with the learned potential PET-MAD and D3(BJ), 6 runs (118 to 133 atoms): 311 to 797 s each on 16 vCPUs (AMD EPYC, Intel Xeon).", "first guesses at the step's saddles with the learned potential PET-MAD and D3(BJ), 6 runs (118 to 133 atoms): 310 to 656 s each on 16 vCPUs (AMD EPYC, Intel Xeon).", "relaxations with a learned potential, and not DFT, 7 runs (116 to 133 atoms): 25 to 79 s each on one shared H100.", "checks of the proposed structures with the learned potential PET-MAD and D3(BJ), 7 runs (118 to 133 atoms): 32 to 227 s each on 8 vCPUs (AMD EPYC, Intel Xeon).", "r²SCAN+rVV10 relaxation in VASP, with the learned potential PET-MAD choosing the steps (112 atoms): 765 s on 16 vCPUs (AMD EPYC).", "r²SCAN+rVV10 single point in VASP, after a rough start in RPBE, 43 runs (112 to 133 atoms): 269 to 1,806 s each on 32 vCPUs (AMD EPYC, Intel Xeon).", "r²SCAN+rVV10 relaxation of a molecule in VASP, with the learned potential PET-MAD choosing the steps, 5 runs (3 to 13 atoms): 92 to 480 s each on 8 vCPUs (AMD EPYC, Intel Xeon).", "r²SCAN+rVV10 single point of a molecule in VASP, after a rough start in RPBE, 5 runs (3 to 13 atoms): 75 to 684 s each on 8 vCPUs (AMD EPYC, Intel Xeon).", "r²SCAN+rVV10 relaxation in VASP, with the learned potential PET-MAD choosing the steps, 38 runs (116 to 133 atoms): 262 to 3,322 s each on 32 vCPUs (AMD EPYC, Intel Xeon).", "search for the step's paths with the learned potential PET-MAD and D3(BJ) (133 atoms): 4,136 s on 16 vCPUs (AMD EPYC).", "searches for saddles and their ends with a learned potential, and not DFT, 3 runs (133 atoms): 28 to 151 s each on one shared H100.", "turning groups about their bonds, with no energies: 4 s on 4 vCPUs (AMD EPYC).", "r²SCAN+rVV10 search for saddles and their ends in VASP, with the learned potential PET-MAD choosing the steps (133 atoms): 18,549 s on 32 vCPUs (AMD EPYC).", "relaxations with the learned potential PET-MAD and D3(BJ), 2 runs (128 atoms): 35 to 102 s each on 16 vCPUs (Intel Xeon).", "rev-vdW-DF2 single point in VASP, after a rough start in RPBE, 7 runs (120 to 133 atoms): 844 to 1,908 s each on 16 vCPUs (AMD EPYC, Intel Xeon).", "RPBE single point in VASP, after a rough start in RPBE, 7 runs (120 to 133 atoms): 529 to 1,147 s each on 16 vCPUs (AMD EPYC, Intel Xeon).", "HSE06-D3(BJ) single point in VASP, after a rough start in RPBE, 7 runs (120 to 133 atoms): 2,262 to 6,645 s each on 32 vCPUs (AMD EPYC, Intel Xeon).", "rev-vdW-DF2 single point of a molecule in VASP, after a rough start in RPBE, 2 runs (5 to 13 atoms): 30 to 92 s each on 8 vCPUs (AMD EPYC).", "RPBE single point of a molecule in VASP, after a rough start in RPBE, 2 runs (5 to 13 atoms): 17 to 66 s each on 8 vCPUs (AMD EPYC, Intel Xeon).", "HSE06-D3(BJ) single point of a molecule in VASP, after a rough start in RPBE, 2 runs (5 to 13 atoms): 24 to 95 s each on 8 vCPUs (AMD EPYC, Intel Xeon).", "r²SCAN+rVV10 force constants by finite differences in VASP, 6 runs (120 to 133 atoms): 3,216 to 14,893 s each on 32 vCPUs (AMD EPYC, Intel Xeon).", "r²SCAN+rVV10 force constants by finite differences in VASP, 2 runs (5 to 13 atoms): 524 to 6,270 s each on 8 vCPUs (AMD EPYC, Intel Xeon)."]}